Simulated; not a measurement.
{"formula": "GaAs", "space_group": "F-43m", "property": "a dopant's or impurity's charge states, levels and formation energy", "of": {"defect": "C on As's site"}, "series": ["Guests on As's site in GaAs (F-43m)", "C on As's site in different crystals"], "results": {"r²SCAN": {"method": {"name": "r²SCAN supercell at one k-point, searched from several starting structures in PBEsol, corrected for its size, and set against HSE06's band edges, with the energies of the states that are stable or nearly so from a larger supercell of 128 atoms at four k-points", "program": "VASP 6.6.1 for the supercells and the alignment of the band edges, and our DFT code for the host's permittivities, gap in HSE06 and competing phases, with our own scripts for the search, the relaxations and the size correction", "known_error": "As it's run here, 23 levels of single acceptors were 0.20 eV from measured ones on average, or 48% of their mean depth, and mostly too deep. It gave no value for 1 more, which may be the harder ones. The tests of the method as it's run here weren't blind: the calculation, and our rules for which values count, were refined after results on those cases had been seen, though nothing was fitted to them. With earlier builds and no larger supercell, a blind test missed our pass mark on 15 acceptors, whose depths were 0.20 eV from measured ones on average (75% of the mean depth), and mostly too large. Formation energies were checked only for 8 interstitial 3d metals in Si, and were 0.43 eV (16%) from measured ones on average, and mostly too low.", "formation_energies": "They are VASP's, all raised by 0.01 eV, which is our DFT code's difference from it on single points at a charge of −1, each with its own elements. That is because VASP's PAW files here are lighter."}, "values": {"host_band_gap_in_HSE06_eV": 1.36, "stable_charges": [0, -1], "transition_levels": [{"charges": "0/-1", "rests_on": "a hydrogen-like model with r²SCAN's band mass", "above_valence_band_eV": 0.03, "below_conduction_band_eV": 1.33, "kind": "shallow acceptor"}], "formation_energy_with_fermi_level_at_valence_band_top_eV": {"0": 2.18, "-1": 2.21}, "formation_energy_with_fermi_level_in_mid_gap_eV": 1.53, "growth_for_these_energies": {"favours_the_defect": "most", "chemical_potentials_from_elements_at_0_K_eV": {"C": 0.0, "As": -0.9}, "in_equilibrium_with": ["elemental C", "elemental Ga"]}}, "bader_charges": {"method": "Bader's partition of r²SCAN's density in our DFT code, on VASP's structures and spins, in units of e. They are usually much smaller than formal charges.", "by_the_cell's_charge": {"−1": {"guest": -1.42, "atom_that_it_replaces": -0.77, "nearest_neighbours": [{"element": "Ga", "count": 4, "mean_charge": 0.91, "in_the_perfect_crystal": 0.77}]}}}, "second_code": {"method": "Our DFT code repeated the stable states in r²SCAN as single points on VASP's structures and spins, with its own PAW files and its own energies of the elements. It then searched each for a lower electronic state, with the spin free and the atoms held. The structures, the band edges, any change in a larger supercell and any hydrogen-like estimate are taken from the first calculation, so those aren't checked.", "formation_energy_from_the_elements_in_mid_gap": {"VASP_eV": 2.43, "dft_eV": 2.44, "difference_as_percent": 0.4}, "search_by_charge": {"−1": "It found no state more than 0.05 eV lower."}}}, "HSE06": {"method": {"name": "HSE06 supercell at one k-point, with the atoms relaxed from where r²SCAN left them after a search in PBEsol, and corrected for its size, with r²SCAN's changes of energy in a larger supercell of 128 atoms at four k-points", "program": "Our DFT code, after the semilocal runs in VASP 6.6.1, with our own scripts for the search, the relaxations and the size correction", "known_error": "As it's run here, 22 levels of single acceptors were 0.12 eV from measured ones on average, or 29% of their mean depth. It gave no value for 2 more, which may be the harder ones. The tests of the method as it's run here weren't blind: the calculation, and our rules for which values count, were refined after results on those cases had been seen, though nothing was fitted to them."}, "values": {"host_band_gap_eV": 1.36, "stable_charges": [0, -1], "transition_levels": [{"charges": "0/-1", "rests_on": "a hydrogen-like model with r²SCAN's band mass", "above_valence_band_eV": 0.03, "below_conduction_band_eV": 1.33, "kind": "shallow acceptor"}]}}, "DD-RSH-CAM": {"method": {"name": "DD-RSH-CAM supercell at one k-point, with the atoms relaxed from where r²SCAN left them after a search in PBEsol, and corrected for its size, with r²SCAN's changes of energy in a larger supercell of 128 atoms at four k-points", "program": "Our DFT code, after the semilocal runs in VASP 6.6.1, with our own scripts for the search, the relaxations and the size correction", "known_error": "As it's run here, 20 levels of single acceptors were 0.53 eV from measured ones on average, or 122% of their mean depth, and mostly too deep. We count that as a miss. It gave no value for 4 more, which may be the harder ones. The tests of the method as it's run here weren't blind: the calculation, and our rules for which values count, were refined after results on those cases had been seen, though nothing was fitted to them."}, "values": {"host_band_gap_eV": 1.57, "stable_charges": [0, -1], "transition_levels": [{"charges": "0/-1", "rests_on": "a hydrogen-like model with r²SCAN's band mass", "above_valence_band_eV": 0.03, "below_conduction_band_eV": 1.54, "kind": "shallow acceptor"}]}}}, "agreement": "The functionals r²SCAN, HSE06 and DD-RSH-CAM agree that this defect can turn negative (an acceptor level), and that it is stable at a charge of 0 and −1. A level counts here however deep it is, and needn't dope the crystal. The one level that can be compared is (0/−1): r²SCAN, HSE06 and DD-RSH-CAM make it shallow by the same hydrogen-like model, and differ by under 1% of the gap. These results aren't independent: the hybrids start from r²SCAN's structures and spins, or from each other's, and try no other charge, and r²SCAN takes HSE06's band edges.", "formation_energy_from_the_elements_in_mid_gap": {"about": "The guest comes from its element at 0 K, and any atom that it replaces returns to its own, so no compound limits their chemical potentials. The Fermi level is in the middle of HSE06's gap, and each method has its own lowest charge there. The elements have r²SCAN's structures and magnetic orders in each method, but for weak moments and moves worth under 0.05 eV, and any change that r²SCAN found in a larger supercell is added in each. Unless it's noted otherwise, the r²SCAN and rev-vdW-DF2 values are VASP's, shifted by our DFT code's difference from it on single points in r²SCAN. The HSE06 value comes from the same code and supercells as its levels, with no dispersion forces. The rev-vdW-DF2 value comes from single points in VASP on r²SCAN's structures and spins, at each charge within 0.5 eV of the lowest in r²SCAN. HSE06's and rev-vdW-DF2's formation energies haven't been checked against measurements.", "r²SCAN": {"program": "VASP, shifted towards our DFT code", "charge": -1, "energy_eV": 2.44}, "HSE06": {"program": "our DFT code", "charge": -1, "energy_eV": 2.53, "by_charge_with_fermi_level_at_valence_band_top_eV": {"−1": 3.21}}, "rev-vdW-DF2": {"program": "VASP, shifted towards our DFT code", "charge": -1, "energy_eV": 2.02}, "agreement": {"on_the_sign": "they agree", "spread_eV": 0.51, "spread_as_percent_of_the_mean_size": 22}}, "explaining_quantities": {"about": "These are for the first supercell, and the charges that came out stable, except those whose energy is only an estimate. Each functional relaxes from the last one's structure, and stops once it's predicted to gain under 8 meV more (16 in r²SCAN, after its first step), so distances may be a few hundredths of an Å off its own minimum, or still the last one's. One k-point can split bonds that should be equal, by as much as 6% for a soft centre in a narrow gap, and so a splitting of that size doesn't show a real distortion. A guest's move off its site may be false too. Orbitals are Kohn–Sham ones at the supercell's one k-point, which misses the band edges, and count from that functional's own valence-band top with no correction for the cell's charge, so they aren't transition levels. The nearest atoms needn't all be bonded.", "host_band_edges_on_r²SCAN's_structure_with_the_mean_potentials_aligned": {"r²SCAN": {"valence_band_top_eV": 0.0, "conduction_band_bottom_eV": 0.93}, "HSE06": {"valence_band_top_eV": -0.17, "conduction_band_bottom_eV": 1.19}}, "host_static_permittivity_in_r²SCAN_principal_values": [13.6, 13.6, 13.6], "r²SCAN": {"moments_and_shares": "within VASP's atomic spheres", "nearest_atoms_of_the_replaced_atom_Å": {"Ga": [2.45, 2.45, 2.45, 2.45]}, "by_charge": {"-1": {"nearest_atoms_Å": {"Ga": [2.06, 2.06, 2.07, 2.07]}, "guest_off_its_site_Å": 0.01, "largest_move_of_a_host_atom_Å": 0.39, "the_cell's_moment_μB": 0, "highest_filled_orbital": {"eV": -0.06, "percent_on_the_guest": 2}, "lowest_empty_orbital": {"eV": 1.75, "percent_on_the_guest": 8}}}}, "HSE06": {"moments_and_shares": "Hirshfeld's and Voronoi's, in our DFT code", "nearest_atoms_of_the_replaced_atom_Å": {"Ga": [2.45, 2.45, 2.45, 2.45]}, "by_charge": {"-1": {"nearest_atoms_Å": {"Ga": [2.06, 2.06, 2.07, 2.07]}, "guest_off_its_site_Å": 0.02, "largest_move_of_a_host_atom_Å": 0.4, "the_cell's_moment_μB": 0, "highest_filled_orbital": {"eV": -0.13, "percent_on_the_guest": 2}, "lowest_empty_orbital": {"eV": 2.2, "percent_on_the_guest": 7}}}}, "DD-RSH-CAM": {"moments_and_shares": "Hirshfeld's and Voronoi's, in our DFT code", "nearest_atoms_of_the_replaced_atom_Å": {"Ga": [2.45, 2.45, 2.45, 2.45]}, "by_charge": {"-1": {"nearest_atoms_Å": {"Ga": [2.06, 2.06, 2.07, 2.07]}, "guest_off_its_site_Å": 0.01, "largest_move_of_a_host_atom_Å": 0.4, "the_cell's_moment_μB": 0, "highest_filled_orbital": {"eV": -0.11, "percent_on_the_guest": 2}, "lowest_empty_orbital": {"eV": 2.28, "percent_on_the_guest": 7}}}}}, "structure": {"host": {"relaxed_in": "r²SCAN", "relaxed_by": "our DFT code", "cell": {"a": 5.668}, "sites": [["Ga", "4a", 0, 0, 0], ["As", "4c", 0.25, 0.25, 0.25]], "starting_structure": "a measured one from the Crystallography Open Database"}, "defect_in_r²SCAN": {"supercell_vectors_Å": [[-8.502, 0.0, 8.502], [0.0, 8.502, 8.502], [-8.502, 8.502, 0.0]], "the_16_nearest_atoms_from_the_guest_by_charge_Å": {"-1": [["Ga", -1.2, 1.18, 1.2], ["Ga", 1.2, 1.18, -1.19], ["Ga", -1.19, -1.21, -1.19], ["Ga", 1.19, -1.21, 1.19], ["As", -2.78, 2.77, 0.03], ["As", 0.03, 2.77, -2.78], ["As", -2.78, -0.03, -2.78], ["As", -0.02, 2.78, 2.79], ["As", 2.79, 0.0, -2.78], ["As", 2.79, 2.78, -0.02], ["As", -2.78, 0.0, 2.79], ["As", 2.79, -0.02, 2.79], ["As", -2.78, -2.8, 0.0], ["As", 2.79, -2.8, 0.0], ["As", 0.0, -2.8, -2.78], ["As", 0.01, -2.8, 2.79]]}}}, "notes": {"on all the methods": ["Charges from +1 to −1 were calculated, in a supercell of 54 atoms whose images lie 12.0 Å apart. There, at one mean-value k-point, away from Γ, VASP relaxed 14 defect structures with PBEsol, and then, with r²SCAN, the best at each charge that the defect held. A relaxation stops, often at its first step in the second functional, once it is predicted to gain under 4 meV more in the first or 8 meV in the second (16 after its first step), and that gain is counted. One that runs out of steps may have up to 50 meV left. The size correction (after Kumagai and Oba) uses a static permittivity of 13.6. Of the structures in PBEsol, 4 began from random distortions, at a charge of −1. Where PBEsol left other forms near the best there, the lowest few were relaxed in r²SCAN too. That stage found no clearly lower state that is counted.", "Only the nearest neighbours are listed, so longer bonds may be left out.", "Every value leaves out spin–orbit coupling, which in r²SCAN narrows the host's gap by 0.11 eV (11%).", "The host was relaxed with its symmetry kept. On a coarser k-mesh that both codes took, VASP's gap with the supercell's PAW files differs from our DFT code's in HSE06 by −0.016 eV (−1.2%), and in DD-RSH-CAM by −0.075 eV (−4.7%). The conduction-band bottom is set by our DFT code's gap, so depths below it from VASP's cells would change by as much against VASP's own.", "DD-RSH-CAM's share of exact exchange comes from the electronic permittivity in r²SCAN, and wasn't made self-consistent. Fitted to the screening in the random-phase approximation on r²SCAN's bands, its inverse range is 1.20 Å⁻¹.", "The search can still miss a lower structure. In 91 settled defects of a random sample, twelve further random starting structures at each charge that they held lowered the least energy at some Fermi level by over 0.1 eV in 11, in r²SCAN's first supercell. The median of those falls was 0.4 eV (17% of the gap), and the largest 1.9 eV. Counting unstable charges too, 27 of 424 states fell by over 0.1 eV. This record's values include no such further random structures.", "To scale any error here, 0.1 eV is 7.4% of this crystal's gap in HSE06. The tests and other runs of ours that the methods' notes cite mostly used earlier builds of the programs."], "on r²SCAN": ["Aligned by the mean electrostatic potential, HSE06's valence-band top lies 0.17 eV below r²SCAN's, and its conduction-band bottom 0.25 eV above r²SCAN's, whose gap is 0.93 eV with the supercell's settings. Unless it is said below, a deep level stays put while those edges move, so its depth changes by that edge's shift.", "With r²SCAN, VASP also relaxed the states that are stable or nearly so in a larger supercell, of 128 atoms whose images lie 16.0 Å apart, and corrected them likewise. That changed their energies by −0.13 eV at −1. In that cell they and the perfect crystal were last relaxed with four k-points in place of one, which by itself changed their energies by up to 0.01 eV. The results include those changes, while the structures are the first cell's. Any other charge takes the change of the nearest one that was repeated. Counting from the valence-band top, the first cell alone gave (0/−1) shallow, about 0.03 eV from the valence-band top by a hydrogen-like model. A still larger cell might move the formation energy by up to as much again, either way.", "The level (0/−1) is shallow: no deeper state of its hole was found by a search that began in PBEsol, and a hydrogen-like model with a calculated band mass of 0.41 free-electron masses binds it by roughly 0.03 eV.", "At a charge of −1, it has 4 Ga at 2.07 Å, where As had 4 Ga at 2.45 Å.", "With the Fermi level at the valence-band top, the formation energy is 4.23 eV at a charge of +1. By these runs that charge is never stable, and in a larger cell the defect may not keep it.", "The chemical potentials rest on energies at 0 K in r²SCAN, by our DFT code, of the elements, the host and any competing phases, each relaxed within its symmetry and searched for lower magnetic states in small cells. Those phases were picked from lists of known and predicted crystals by earlier calculations and learned potentials' estimates, so one may have been missed. Unmeasured cells that seem to be only the host with a little of the guest weren't counted."], "on HSE06": ["Our DFT code then relaxed the perfect cell and three of the defect's structures in HSE06, on the same lattice. The perfect cell's atoms hardly moved. The valence-band top is the perfect cell's highest level, moved by HSE06's step from its k-point to the true top, and the gap of 1.4 eV is HSE06's by our DFT code.", "At each structure's end our DFT code searched for a lower electronic state, with the net spin free. The atoms were held in that search, so it can miss a state that is lower only once they have moved. For the states that count it found none more than 0.03 eV lower.", "With r²SCAN, VASP also relaxed the states that are stable or nearly so in a larger supercell, of 128 atoms whose images lie 16.0 Å apart, and corrected them likewise. That changed their energies by −0.13 eV at −1. In that cell they and the perfect crystal were last relaxed with four k-points in place of one, which by itself changed their energies by up to 0.01 eV. HSE06 wasn't run in that cell, and its energies at those charges are given the same changes. Any other charge takes the change of the nearest one that was repeated.", "As the Fermi level rises through the gap, the defect's charge goes from 0 to −1. (0/−1) is shallow: no deeper state of its hole was found, and a hydrogen-like model with a calculated band mass of 0.41 free-electron masses binds it by roughly 0.03 eV. No positive state was found to be stable in the gap.", "Counting from the valence-band top, the study from r²SCAN's energies, in the same gap, has (0/−1) shallow, about 0.03 eV from the valence-band top by a hydrogen-like model.", "At a charge of −1, it has 4 Ga at 2.06 Å, where As had 4 Ga at 2.45 Å.", "In HSE06 some of the charge is in a band at a charge of 0, so that state is left out.", "The defect's own relaxation in HSE06 gained 0.03 eV at +1 and 0.01 eV at −1.", "These further numbers aren't settled. A state at a charge of 0 isn't counted, since some of the charge is in a band. If it is counted, then by HSE06's own states, at +1, 0 and −1, (0/−1) lies 0.09 eV above the valence-band top. The energy of so spread a hole depends on the cell. At its one k-point, the perfect crystal's highest filled level lies 0.19 eV below the valence-band top, and the hole gains up to 0.11 eV by exchange with itself.", "A shallow level's depth isn't the hybrid's own, since the model takes the mass and permittivity that the study in r²SCAN used."], "on DD-RSH-CAM": ["Our DFT code then relaxed the perfect cell and three of the defect's structures in DD-RSH-CAM, on the same lattice. The perfect cell's atoms hardly moved. The valence-band top is the perfect cell's highest level, moved by DD-RSH-CAM's step from its k-point to the true top, and the gap of 1.6 eV is DD-RSH-CAM's by our DFT code. DD-RSH-CAM's share of exact exchange falls from 100% at short range to 9% at long range, which is the inverse of the crystal's electronic permittivity, and is half way between at 0.4 Å.", "At each structure's end our DFT code searched for a lower electronic state, with the net spin free. The atoms were held in that search, so it can miss a state that is lower only once they have moved. For the states that count it found none more than 0.03 eV lower.", "With r²SCAN, VASP also relaxed the states that are stable or nearly so in a larger supercell, of 128 atoms whose images lie 16.0 Å apart, and corrected them likewise. That changed their energies by −0.13 eV at −1. In that cell they and the perfect crystal were last relaxed with four k-points in place of one, which by itself changed their energies by up to 0.01 eV. DD-RSH-CAM wasn't run in that cell, and its energies at those charges are given the same changes. Any other charge takes the change of the nearest one that was repeated.", "As the Fermi level rises through the gap, the defect's charge goes from 0 to −1. (0/−1) is shallow: no deeper state of its hole was found, and a hydrogen-like model with a calculated band mass of 0.41 free-electron masses binds it by roughly 0.03 eV. No positive state was found to be stable in the gap.", "Counting from the valence-band top, the study from r²SCAN's energies, in HSE06's gap of 1.4 eV, has (0/−1) shallow, about 0.03 eV from the valence-band top by a hydrogen-like model.", "At a charge of −1, it has 4 Ga at 2.06 Å, where As had 4 Ga at 2.45 Å.", "In DD-RSH-CAM some of the charge is in a band at a charge of 0, so that state is left out.", "The defect's own relaxation in DD-RSH-CAM gained 0.02 eV at +1 and 0.01 eV at −1.", "These further numbers aren't settled. A state at a charge of 0 isn't counted, since some of the charge is in a band. If it is counted, then by DD-RSH-CAM's own states, at +1, 0 and −1, (0/−1) lies 0.16 eV above the valence-band top. The energy of so spread a hole depends on the cell. At its one k-point, the perfect crystal's highest filled level lies 0.17 eV below the valence-band top, and the hole gains up to 0.15 eV by exchange with itself.", "A shallow level's depth isn't the hybrid's own, since the model takes the mass and permittivity that the study in r²SCAN used."]}, "run_times": ["HSE06 single point, with a search for lower states, in our DFT code (54 atoms): 215 s on 8 vCPUs (AMD EPYC).", "HSE06 relaxation, with a search for lower states, in our DFT code (54 atoms): 106 s on 8 vCPUs (AMD EPYC).", "HSE06 band edges of the host in our DFT code (2 atoms): 6 s on 16 vCPUs (AMD EPYC).", "HSE06 relaxation, with a search for lower states, in our DFT code, 3 runs (54 atoms): 13 to 17 s each on one H200.", "DD-RSH-CAM single point, with a search for lower states, in our DFT code (54 atoms): 335 s on 8 vCPUs (AMD EPYC).", "DD-RSH-CAM relaxation, with a search for lower states, in our DFT code (54 atoms): 195 s on 8 vCPUs (AMD EPYC).", "DD-RSH-CAM band edges of the host in our DFT code (2 atoms): 8 s on 16 vCPUs (AMD EPYC).", "DD-RSH-CAM relaxation, with a search for lower states, in our DFT code, 3 runs (54 atoms): 20 to 24 s each on one H200.", "HSE06 single point of a reference in our DFT code, 2 runs (2 to 4 atoms): 16 to 54 s each on 8 vCPUs (AMD EPYC).", "r²SCAN single point, with a search for lower states, in our DFT code, 2 runs (54 atoms): 32 to 88 s each on 8 vCPUs (AMD EPYC, Intel Xeon).", "r²SCAN single point of a reference in our DFT code, 2 runs (2 to 4 atoms): 4 to 5 s each on 8 vCPUs (AMD EPYC)."]}